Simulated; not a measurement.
{"material": "amorphous Si₅₅C₄₅ at 2.680 g/cm³", "nominal_atomic_percent": {"C": 45.0, "Si": 55.0}, "how_its_cells_were_made": "Learned potentials (NEPs) cooled 6 melts of about 100 atoms (starting temperature 3400 to 3800 K) at 8.2 to 520 K/ps, at the stated density. Of several coolings of each, the amorphous one of lowest energy was annealed by the learned potential PET-MAD. The amorphous ones were 1 from NEP89 and 5 from the NEP fitted to PBEsol. VASP, in r²SCAN+rVV10 without spin, then relaxed each glass's atoms at 0 K. Springs hindered gas molecules from forming while it was hot. The density is an input. So fast a quench leaves far more dangling bonds than a real film has, and the composition may really crystallise or unmix.", "cell": "Number 2 of 6. One cell's values scatter about the glass's.", "atoms_in_the_cell": {"C": 45, "Si": 55}, "structure": {"method": "A learned potential's quench, last relaxed in r²SCAN+rVV10 by our DFT code.", "cubic_cell_side_angstrom": 10.891, "positions_angstrom": {"C": [[3.66, 5.5, 3.38], [8.09, 1.7, 3.68], [9.4, 10.16, 4.67], [0.62, 10.67, 10.36], [4.74, 10.76, 8.4], [2.03, 1.46, 7.87], [4.19, 3.16, 9.06], [4.94, 2.25, 3.63], [10.14, 1.98, 8.59], [6.46, 1.49, 1.31], [5.09, 10.11, 0.81], [2.66, 8.56, 2.35], [9.73, 5.27, 6.57], [5.45, 6.94, 1.97], [4.83, 7.84, 9.93], [1.19, 2.9, 10.58], [10.45, 9.01, 1.76], [3.96, 3.22, 6.03], [4.96, 8.3, 4.31], [8.36, 10.84, 0.1], [10.75, 1.1, 2.2], [9.1, 8.02, 7.0], [3.54, 5.1, 0.58], [7.78, 6.13, 8.93], [6.01, 8.32, 7.22], [8.95, 3.09, 0.65], [6.74, 4.29, 2.67], [6.07, 0.1, 5.34], [1.28, 7.28, 7.16], [1.44, 5.11, 5.06], [7.14, 6.77, 4.79], [10.01, 4.01, 3.48], [2.09, 4.74, 8.09], [7.93, 10.63, 7.7], [0.88, 6.22, 2.12], [3.35, 0.09, 5.44], [1.91, 3.28, 2.72], [0.0, 10.33, 7.31], [0.03, 1.88, 5.26], [9.9, 7.07, 3.99], [7.5, 9.41, 2.83], [4.35, 5.97, 6.27], [2.08, 8.35, 3.78], [3.06, 1.03, 1.54], [6.96, 2.22, 9.1]], "Si": [[5.1, 1.52, 9.29], [6.99, 4.91, 4.52], [10.21, 10.6, 0.92], [9.44, 5.4, 8.53], [9.3, 9.81, 6.53], [7.72, 1.8, 10.87], [2.37, 5.06, 2.07], [6.54, 2.43, 2.89], [8.33, 9.79, 9.39], [0.02, 0.36, 4.06], [3.45, 2.28, 2.79], [3.74, 10.16, 2.15], [9.05, 4.19, 5.15], [5.43, 4.38, 6.4], [5.59, 7.32, 5.7], [0.94, 6.83, 3.96], [0.92, 1.41, 9.45], [9.46, 2.44, 2.46], [10.6, 9.67, 9.04], [3.0, 3.12, 7.62], [8.37, 1.54, 7.91], [4.6, 7.73, 8.24], [9.4, 8.8, 3.23], [8.92, 2.04, 5.47], [4.66, 10.09, 4.42], [1.92, 9.33, 10.49], [4.85, 6.55, 0.26], [10.21, 3.39, 9.96], [5.12, 5.14, 2.31], [10.6, 7.48, 8.2], [9.97, 5.68, 2.6], [2.92, 6.38, 7.53], [4.37, 9.59, 10.09], [5.97, 3.85, 8.73], [0.72, 5.47, 6.72], [0.35, 1.31, 7.04], [6.48, 7.9, 3.28], [1.42, 9.16, 6.82], [7.6, 7.8, 8.16], [0.74, 3.52, 4.22], [6.92, 10.44, 1.32], [4.78, 1.06, 0.62], [1.36, 2.01, 1.42], [6.17, 10.24, 7.12], [1.06, 8.03, 1.44], [8.08, 4.73, 1.28], [4.57, 1.59, 5.23], [3.89, 7.38, 3.13], [2.76, 4.05, 10.02], [3.12, 10.84, 7.34], [1.86, 9.93, 4.74], [8.93, 6.83, 5.58], [3.31, 4.88, 5.07], [6.81, 5.52, 10.33], [7.68, 10.82, 4.17]]}}, "density": {"method": "It's an input.", "g_per_cm3": 2.68}, "pressure": {"method": "The static pressure at that density, in r²SCAN+rVV10 by our DFT code.", "known_error": "It was within 1.5 GPa of VASP's in 19 films. It depends on the quench, and isn't a prediction of a deposited film's stress.", "gpa": -6.3}, "thermal_conductivity": {"method": "Calculated by the harmonic theory of Allen and Feldman, in r²SCAN+rVV10 without spin, by our plane-wave PAW DFT code. That relaxed the cell's atoms again at its volume, to 0.003 eV/Å, and found its force constants by perturbation theory, at 500 eV and the k-point (¼, ¼, ¼). They were interpolated to 4×4×4 wavevectors. The long-ranged forces of the Born charges are left out in this cell, where the filled and empty levels at that k-point, which may be a defect's, lie within 0.5 eV, and the levels there are smeared by 0.05 eV. A mode's diffusivity sums its couplings to the others by the heat flux, and we gave that sum's delta function a Gaussian's standard deviation of 1.6 meV, which is four spacings of the lower half of the modes. The modes have Bose–Einstein statistics, and the structure is frozen at every temperature. Anharmonicity, the long free paths of sound waves, any electrons' heat and a film's interfaces are left out.", "known_error": "It failed its check, and can read far too low. For 17 films of silicon nitride, silicon and carbon at room temperature, it gave a median 0.7 of the measured value, and 0.4 to 1.0 for eight in ten. It told them apart no better than one constant does. Hydrogenated silicon came out at a third of the measured value, and a bulk diamond-like carbon at under a tenth. Three carbon films read 0.8 to 1.5 at room temperature, and 0.4 to 0.9 at 100 K.", "cautions": ["Some of these results are doubtful; see the notes after them."], "at_300_k_w_per_m_k": 1.16, "along_x_y_and_z_at_300_k_w_per_m_k": [1.26, 1.12, 1.1], "by_temperature_w_per_m_k": {"100 K": 0.496, "150 K": 0.77, "200 K": 0.955, "250 K": 1.08, "300 K": 1.16, "400 K": 1.26, "500 K": 1.31, "600 K": 1.35}, "notes_on_the_results": {"cautions": ["In this cell, halving or doubling the Gaussian changes the value at 100 K by 20%."]}}, "run_times": ["r²SCAN+rVV10 relaxation, perturbation theory and Allen–Feldman sums in our DFT code (100 atoms): 494 s on 16 vCPUs (AMD EPYC)."]}